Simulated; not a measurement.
{"formula": "Mg2SnSiAs4", "space_group": "I-4", "property": "point defect", "of": {"defect": "Li on Mg's site", "site": ["Mg", "2c", 0, 0.5, 0.25]}, "method": {"name": "HSE06 supercell at one k-point, with the atoms held where r²SCAN+rVV10 left them after a search in PBEsol, and corrected for its size", "program": "VASP 6.6.1, with our DFT code for the band gap and the permittivities, and pydefect 0.10.1 for the correction"}, "notes": ["Charges from +3 to −1 were calculated, in a supercell of 48 atoms whose images lie 11.0 Å apart. There, at one mean-value k-point, away from Γ, VASP relaxed 16 defect structures with PBEsol, and then, with r²SCAN+rVV10, the best at each charge that the defect held. A relaxation stops, often at its first step in the second functional, once it is predicted to gain under 4 meV more in the first or 8 meV in the second, and that gain is counted. One that runs out of steps may have up to 50 meV left. The size correction (after Kumagai and Oba) uses a static permittivity of 11.3 to 11.8 by axis. Of two sites it is on the one that is lowest at a charge of −1, by 0.05 eV in PBEsol. Its other charges were started only there, and on another site its levels may differ.", "Only the nearest neighbours are listed, so longer bonds may be left out.", "The remaining notes are on the crystal's structure and ground state.", "The gap in r²SCAN+rVV10 is typically 20 to 30% too narrow, by our tests."], "caution": "Some of these results are doubtful; see the notes after them.", "values": {"host_band_gap_eV": 1.89, "stable_charges": [0, -1], "transition_levels": [{"charges": "0/-1", "above_valence_band_eV": null, "below_conduction_band_eV": null}]}, "structure": {"cell": {"a": 5.979, "c": 11.294}, "sites": [["Mg", "2a", 0, 0, 0], ["Mg", "2c", 0, 0.5, 0.25], ["Sn", "2b", 0, 0, 0.5], ["Si", "2d", 0, 0.5, 0.75], ["As", "8g", 0.2297, 0.268, 0.8665]], "relaxed_in": "r²SCAN+rVV10", "starting_structure": "a calculated one from the Open Quantum Materials Database"}, "ground_state": {"method": "r²SCAN+rVV10", "program": "our DFT code", "energy_above_hull_meV_per_atom": 3, "magnetic_order": "none"}, "notes_on_the_results": {"notes": ["VASP then ran HSE06 on three of the defect's structures and on the perfect cell, with the atoms held. Those are the states that were stable in r²SCAN or might become so, and the hybrid hasn't tested any other charge. The valence-band top is the perfect cell's highest level, moved by r²SCAN's step from its k-point to the true top, and the gap of 1.9 eV is HSE06's by our DFT code. These values leave out spin–orbit coupling, which narrows the ground state's gap by 0.06 eV.", "A carrier is widely spread in the hybrid. In so small a cell its exchange with itself and the size correction then make its level too deep, so that isn't settled. In our tests such acceptors came out 0.15 to 0.35 eV deeper than measured.", "As the Fermi level rises through the gap, the defect's charge goes from 0 to −1. (0/−1) isn't settled, and came out 0.25 eV above the valence-band top and 1.64 eV below the conduction-band bottom. No positive state was found to be stable in the gap (though the crossing (+1/0) lies only 0.16 eV inside the valence band).", "Counting from the valence-band top, the study from r²SCAN+rVV10's energies, in the same gap, has (0/−1) at 0.10 eV.", "At a charge of −1, it has 4 As at 2.53 Å, where Mg had 4 As at 2.63 Å. At a charge of 0, with one unpaired electron and 51% of the atoms' spin on three As, it has 4 As at 2.53 to 2.59 Å, where Mg had 4 As at 2.63 Å.", "At a charge of 0 a carrier has a wide orbital, which in so small a cell gains up to 0.11 eV too much by exchange with itself, so it may be bound that much less."], "on_the_method": {"known_error": "Only two deep acceptors' levels were checked, which were 0.06 and 0.13 eV deeper than measured."}}, "run_times": {"this_property": ["Our DFT code, r²SCAN single point, 2 runs (8 atoms): 8 s (4×4×4 k-mesh) and 13 s (200 k-points) on 4 vCPUs (AMD EPYC).", "Our DFT code, r²SCAN single point with band energies, 2 runs (8 atoms, 4×4×4 k-mesh): 10 s (bands at 18 k-points) and 19 s (bands at 62 k-points) on 4 vCPUs (AMD EPYC).", "Our DFT code, HSE06 single point with band energies (8 atoms, 4×4×4 k-mesh, bands at 3 k-points): 59 s on 16 vCPUs (AMD EPYC).", "Our DFT code, r²SCAN single point with band energies (8 atoms, 5×5×5 k-mesh, bands at 4 k-points): 9 s on 4 vCPUs (AMD EPYC).", "Our DFT code, r²SCAN DFPT Γ-point phonons, permittivity and Born charges with their ground state (8 atoms, 75 k-points, 7×7×7 k-mesh for the density and further k-points of its own for the field's response): 69 s on 16 vCPUs (AMD EPYC).", "pydefect, finite-size charge corrections, 19 runs: 2 s each on 4 vCPUs (AMD EPYC), summing to 38 s.", "Its runs, timed or not, include those on the perfect crystal, and the semilocal search for the defect's structures."]}}